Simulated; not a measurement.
{"formula": "SnTeS4", "space_group": "P2/m", "property": "band gap under pressure", "method": {"name": "r²SCAN+rVV10, from cells of slightly less and more volume with the shape and atoms relaxed, at 0 K", "program": "dft", "known_error": "In our tests of r²SCAN on nine mostly stiff crystals without moments, the gap's dE/d ln V was on average 1.0 eV from the measured one and its dE/dP 7 meV per GPa, though a soft crystal's error per GPa can be many times that."}, "notes": ["Its molecules, chains or layers are only weakly bound to one another, so the modulus, and any slope per GPa, is rough.", "The slopes leave out spin–orbit coupling, which can change them.", "The remaining notes are on the crystal's structure and ground state.", "Without spin–orbit coupling, a narrow gap in r²SCAN+rVV10 of a compound of Sb, Te, Hg or Tl can be too wide as well as too narrow."], "caution": "Some of these results are doubtful; see the notes after them.", "structure": {"cell": {"a": 6.479, "b": 3.724, "c": 5.955, "beta": 89.96}, "sites": [["Sn", "1a", 0, 0, 0], ["Te", "1e", 0.5, 0.5, 0], ["S", "2m", 0.3214, 0, 0.2563], ["S", "2n", 0.1561, 0.5, 0.7513]], "relaxed_in": "r²SCAN+rVV10", "starting_structure": "a calculated one from the Open Quantum Materials Database"}, "values": {"gap_slope_with_pressure_meV_per_GPa": -79.8, "gap_slope_with_log_volume_eV": 1.97, "least_direct_gap_slope_with_log_volume_eV": -0.05, "hydrostatic_bulk_modulus_GPa": 24.7}, "ground_state": {"method": "r²SCAN+rVV10", "program": "dft", "energy_above_hull_meV_per_atom": 57, "band_gap_eV": 0.87, "band_gap_with_spin_orbit_eV": 0.86, "magnetic_order": "none"}, "notes_on_the_results": {"notes": ["With 2% less and more volume (steps of 0.02 in ln V), and the shape and atoms relaxed, the pressure changes by +0.55 and −0.44 GPa, which is a bulk modulus of 24.7 GPa. Each 1% of volume changes a by 0.11%, b by 0.10% and c by 0.79%, and the angles too.", "The r²SCAN+rVV10 gap changes by −40 meV when squeezed and by +39 meV when stretched, so dE/d ln V is 1.97 eV and dE/dP is −79.8 meV per GPa.", "The least direct gap changes by +1 meV when squeezed and by −1 meV when stretched, so its dE/d ln V is −0.05 eV and its dE/dP is 2.1 meV per GPa.", "A slope of under 1 eV in the volume is within the method's error, so even its sign is unsure."]}, "run_times": {"this_property": ["r²SCAN+rVV10 relaxation in a fixed cell, 9 runs (6 atoms, 280 k-points): from 6 s (1 step) to 11 s (4 steps) on 16 vCPUs (AMD EPYC), summing to 73 s.", "r²SCAN+rVV10 single point with band energies, 3 runs (6 atoms): from 10 s (60 k-points, bands at 50 k-points) to 14 s (72 k-points, bands at 72 k-points) on 4 vCPUs (AMD EPYC), summing to 34 s.", "Together these used 22 vCPU-minutes."]}}